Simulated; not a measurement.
{"formula": "SrFeF5", "space_group": "P2_1/c", "property": "magnetic ordering temperature, exchange couplings and magnons", "method": {"name": "r²SCAN+U (U = 2.5 eV on Fe) fit to collinear orders' energies, with a classical Monte Carlo", "program": "The DFT code and UppASD 6.0.2", "known_error": "On oxides and fluorides with a U it was mostly too low, and came within a quarter of the measured ordering temperature for 7 of 9 in our first test but only 1 of 11 in a second, where it gave 0.1 to 2 times the measured one, and it was far too high for a ferromagnetic iodide."}, "notes": ["These values belong to the calculated collinear order, which may well not be the real one, and another order would have others.", "The couplings are from the energies of collinear orders, with the relaxed crystal held. 20 runs were made, in cells of up to 56 atoms. The k-meshes have 12 to 24 points.", "The model leaves out anisotropy, which can hold a collinear order against a small gain.", "The Curie–Weiss temperature is much rougher than an ordering temperature, and can have the wrong sign where couplings compete.", "A coupling's neighbours are the number of such pairs that an atom of its first site has, on average.", "With the same couplings, quantum spins S would have mean-field and Curie–Weiss temperatures (S + 1)/S times as large as these classical ones.", "With a U the couplings and magnons may still be too strong. Classical spins order too low, which can hide that in the temperature.", "The remaining notes are on the crystal's structure and ground state.", "A crystal with this formula and space group has been made, but this one began from another, predicted structure, and needn't have the same arrangement of atoms.", "In our tests on five chlorides and bromides, the gap in r²SCAN with a U was up to 1.5 eV too narrow. We have tested no fluoride, whose gap may be several eV too narrow.", "r²SCAN+U can choose the wrong magnetic order, or give one to a crystal that really has none."], "caution": "Some of these results are doubtful; see the notes after them.", "values": {"neel_temperature_K": null, "mean_field_temperature_K": 141, "curie_weiss_temperature_K": -144, "model_keeps_the_order": false, "magnon_bandwidth_meV": null, "mean_spins_with_what_they_induce_μB": {"Fe": 5.0}, "chief_couplings": [{"pair": "Fe–Fe", "distance_Å": 3.92, "neighbours": 2, "spins": "opposed", "J_meV": -18.3}, {"pair": "Fe–Fe", "distance_Å": 5.67, "neighbours": 1, "spins": "parallel", "J_meV": -0.02}, {"pair": "Fe–Fe", "distance_Å": 5.67, "neighbours": 2, "spins": "parallel", "J_meV": 0.0}, {"pair": "Fe–Fe", "distance_Å": 5.71, "neighbours": 2, "spins": "opposed", "J_meV": 0.0}, {"pair": "Fe–Fe", "distance_Å": 5.74, "neighbours": 2, "spins": "opposed", "J_meV": 0.0}, {"pair": "Fe–Fe", "distance_Å": 5.81, "neighbours": 1, "spins": "parallel", "J_meV": -0.01}, {"pair": "Fe–Fe", "distance_Å": 6.63, "neighbours": 1, "spins": "parallel", "J_meV": -0.08}, {"pair": "Fe–Fe", "distance_Å": 6.76, "neighbours": 1, "spins": "parallel", "J_meV": -0.12}, {"pair": "Fe–Fe", "distance_Å": 7.73, "neighbours": 2, "spins": "opposed", "J_meV": -0.13}, {"pair": "Fe–Fe", "distance_Å": 7.79, "neighbours": 2, "spins": "opposed", "J_meV": -0.01}, {"pair": "Fe–Fe", "distance_Å": 7.84, "neighbours": 2, "spins": "parallel", "J_meV": -0.11}, {"pair": "Fe–Fe", "distance_Å": 7.92, "neighbours": 1, "spins": "parallel", "J_meV": 0.0}]}, "structure": {"cell": {"a": 5.674, "b": 10.514, "c": 7.843, "beta": 109.69}, "sites": [["Sr", "4e", 0.0309, 0.0198, 0.2565], ["Fe", "4e", 0.3883, 0.2461, 0.5979], ["F", "4e", 0.1036, 0.1276, 0.5514], ["F", "4e", 0.1483, 0.1159, 0.0083], ["F", "4e", 0.349, 0.2111, 0.337], ["F", "4e", 0.3411, 0.6434, 0.363], ["F", "4e", 0.4046, 0.6039, 0.8191]], "relaxed_in": "r²SCAN+U (U = 2.5 eV on Fe)", "starting_structure": "a guess, made by putting other elements into another crystal's structure, and relaxing or resizing it with learned potentials"}, "ground_state": {"method": "r²SCAN+U", "program": "dft", "energy_above_hull_meV_per_atom": 30, "magnetic_order": "antiferromagnetic"}, "notes_on_the_results": {"notes": ["They are fitted to E = −Σ J e·e over pairs of unit vectors, so a positive J favours parallel spins. There are 12 couplings, out to 7.9 Å, which take in those of longer bonds. The fit has no separate term for one bond within that reach, at 7.91 Å, so its coupling is either missing or taken in by others. The fit misses the energies by 0.00 meV per spin, where those energies span 37 meV per spin.", "All of one atom's couplings add up to: Fe +36.4 meV. In such a sum each counts as positive where it favours this order. In the model, parallel spins lie 37 meV per spin above this order, with the structure held.", "Cooled in UppASD, the model ends in a spiral or canted state, 0.02 meV per spin below this order. That gain is 0.1% of the cooled state's energy. In that state the Fe–Fe pairs at 5.67 Å that are parallel in this order have a mean cosine of −0.98, and the Fe–Fe pairs at 5.81 Å that are parallel in this order have a mean cosine of −0.99.", "In a classical Monte Carlo (UppASD) the cooled state orders at 9.2 K, against 141 K in mean field. Since that state isn't the collinear order that was calculated, only the mean-field figure, which is nearly the same for both, is given as a value. Its couplings of over a twentieth of the strongest join the spins only into chains. The Monte Carlo's figure then rests on what little holds the order together, and on the shape of the sample that was simulated, so it isn't given as a value. Whether and where the real crystal orders would also depend on quantum fluctuations and on the anisotropy, which is left out.", "The remaining notes are on the crystal's structure and ground state.", "The crystal lies 30 meV per atom above another structure of this formula, a measured one (COD 1525539) in space group P2_1/c too but with its atoms arranged differently."]}, "run_times": {"this_property": ["r²SCAN+U single point, 20 runs (spin-polarised): from 9 s to 52 s (both of those: 56 atoms, 12 k-points) on 16 vCPUs, summing to 7.6 min.", "UppASD, classical Heisenberg Monte Carlo temperature scan with the model's ground state and spin waves (4 spins and 38 couplings per cell, supercells of some thousands of spins): 55 s on 16 vCPUs (AMD EPYC).", "Together these used 2.3 vCPU-hours."]}}